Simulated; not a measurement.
{"formula": "Y2IrAl8", "space_group": "P4/mmm", "property": "relaxed structure and formation energy", "method": {"name": "r²SCAN", "program": "dft", "known_error": "On alloys and other crystals with few anions or none in our tests, it missed measured formation enthalpies by 0.05 eV per atom and volumes by 1.5% on average. Its competing phases and elements may have used one too. Put on one zero, their energies agreed within 0.13 meV per atom in nine of ten, but about one magnetic run in fifty ended in another state."}, "notes": ["A learned potential took the relaxation's first steps, and DFT finished it. No distortion of lower symmetry was looked for, except any that an order of spins or orbitals brings, so the crystal may be unstable against one.", "The values with spin–orbit coupling rest on a further run, with no atom moved. All the others leave it out.", "The hull is built from a list of measured and predicted phases of these elements, in the same method. Most of those were relaxed by a learned potential and then loosely by DFT, which in a few left the potential's cell as it was.", "In our tests the cohesive energies of 22 transition metals missed by 0.4 eV per atom on average, and a compound carries its elements' errors in proportion.", "The states at the Fermi level are averaged over about 0.1 eV.", "A label such as Al1 counts that element's sites, in the structure's order.", "The formation energy is relative to hcp Y (ferromagnetic in r²SCAN, unlike the real metal; the moments lower it by about 40 meV per atom), fcc Ir and fcc Al.", "Our list of phases has no other structure of this formula, so none was compared."], "values": {"formation_energy_eV_per_atom": -0.602, "energy_above_hull_meV_per_atom": 25, "cohesive_energy_eV_per_atom": 4.61, "band_gap_eV": 0.0, "states_at_fermi_level_per_eV_per_atom": 0.26, "unenhanced_sommerfeld_coefficient_mJ_per_K2_per_mol_of_atoms": 0.62, "density_g_per_cm3": 4.79, "volume_Å3_per_atom": 18.47, "magnetic_order": "none", "formation_energy_with_spin_orbit_eV_per_atom": -0.599, "band_gap_with_spin_orbit_eV": 0.0, "states_at_fermi_level_with_spin_orbit_per_eV_per_atom": 0.26, "dimensions_of_bonding": 3, "is_polar": false, "nearest_neighbours_Å": {"Ir–Al": 2.52, "Al–Al": 2.69, "Y–Al": 3.0}, "neighbours": {"Y": "12 Al (4 at 3.00, 4 at 3.01 and 4 at 3.02 Å)", "Ir": "8 Al at 2.52 Å [cube]", "Al1": "4 Y at 3.01 Å and 8 Al (4 at 3.02 and 4 at 3.04 Å) [cuboctahedron]", "Al2": "8 Al (4 at 2.97 and 4 at 3.04 Å) and 4 Y at 3.02 Å [cuboctahedron]", "Al3": "2 Ir at 2.52 Å, 7 Al (1 at 2.69, 2 at 2.97 and 4 at 3.02 Å) and 2 Y at 3.00 Å"}, "shortest_distances_of_other_pairs_Å": {"Y–Ir": 3.45}, "lowest_mixture_of_other_formulas": [{"formula": "YAl3", "space_group": "P6_3/mmc", "share_of_atoms": 0.485, "formation_energy_eV_per_atom": -0.468, "structure_is_from": "the Materials Project"}, {"formula": "Y2Ir3Al9", "space_group": "Cmcm", "share_of_atoms": 0.424, "formation_energy_eV_per_atom": -0.941, "structure_is_from": "the Materials Project"}, {"formula": "Al", "share_of_atoms": 0.091}], "energy_above_that_mixture_meV_per_atom": 25}, "structure": {"cell": {"a": 4.267, "c": 11.155}, "sites": [["Y", "2g", 0, 0, 0.3091], ["Ir", "1a", 0, 0, 0], ["Al", "2e", 0, 0.5, 0.5], ["Al", "2h", 0.5, 0.5, 0.3058], ["Al", "4i", 0, 0.5, 0.1205]], "relaxed_in": "r²SCAN", "before_relaxation": {"source": "a calculated one from the Open Quantum Materials Database", "space_group": "P4/mmm", "cell": {"a": 4.285, "c": 11.221}, "sites": [["Y", "2g", 0, 0, 0.3094], ["Ir", "1a", 0, 0, 0], ["Al", "2e", 0, 0.5, 0.5], ["Al", "2h", 0.5, 0.5, 0.3064], ["Al", "4i", 0, 0.5, 0.1211]]}}, "notes_on_the_results": {"notes": ["The relaxed crystal is itself among the listed phases, one from OQMD.", "No moments survive from a start with parallel spins."]}, "run_times": {"relaxation_and_ground_state": ["The learned potential PET-MAD, first guess at the structure, which DFT may not use (11 atoms): 13 s on 4 vCPUs (AMD EPYC).", "r²SCAN single point, 4 runs (11 atoms): from 12 s (192 k-points, light settings) to 16 s (50 k-points, spin-polarised) on 4 vCPUs (AMD EPYC), summing to 56 s.", "r²SCAN relaxation, 2 runs (11 atoms, 5 steps): 8 s (196 k-points) and 8 s (432 k-points) on 16 vCPUs (AMD EPYC).", "r²SCAN single point with band energies (11 atoms, 256 k-points, bands at 121 k-points): 6 s on 16 vCPUs (AMD EPYC).", "r²SCAN single point with density of states (11 atoms, 147 k-points, 1,176-point k-mesh for the density of states): 6 s on 16 vCPUs (AMD EPYC).", "r²SCAN+SOC single point with density of states (11 atoms, 147 k-points, 1,176-point k-mesh for the density of states): 23 s on 16 vCPUs (AMD EPYC).", "Together these used 18 vCPU-minutes."]}}